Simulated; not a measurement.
{"formula": "MoPd3", "space_group": "Pmmn", "property": "electric field gradients and quadrupole couplings", "method": {"name": "r²SCAN", "program": "our DFT code", "known_error": "In our tests on 74 crystals, 83 quadrupole couplings of various elements lay typically 10% from the measured ones, and within 25% four times in five, though small ones can be far off."}, "notes": ["The gradients are for atoms at rest. Vzz is the tensor's principal value of largest size. A coupling is the size of eQVzz/h, for the isotope's tabulated quadrupole moment Q (Stone, IAEA, INDC(NDS)-0833, 2021). A site's number counts its element's sites in the structure's order."], "caution": "Some of these results are doubtful; see the notes after them.", "values": {"sites": {"Mo": {"Vzz_1e21_V_per_m2": -1.07, "asymmetry": 0.53, "Vzz_axis": "along a", "isotope": "95Mo", "quadrupole_coupling_size_MHz": 0.571, "highest_NQR_line_MHz": 0.163}, "Pd1": {"Vzz_1e21_V_per_m2": -4.54, "asymmetry": 0.85, "isotope": "105Pd", "quadrupole_coupling_size_MHz": 72.4, "highest_NQR_line_MHz": 19.6}, "Pd2": {"Vzz_1e21_V_per_m2": 1.23, "asymmetry": 0.47, "isotope": "105Pd", "quadrupole_coupling_size_MHz": 19.6, "highest_NQR_line_MHz": 5.65}}}, "structure": {"origin_choice": 2, "cell": {"a": 4.548, "b": 5.404, "c": 4.823}, "sites": [["Mo", "2a", 0.25, 0.25, 0.1582], ["Pd", "2b", 0.25, 0.75, 0.152], ["Pd", "4e", 0.25, 0.0002, 0.6621]], "relaxed_in": "r²SCAN", "starting_structure": "a calculated one from the Alexandria database"}, "ground_state": {"method": "r²SCAN", "program": "our DFT code", "energy_above_hull_meV_per_atom": 40, "magnetic_order": "none"}, "notes_on_the_results": {"notes": ["At Mo, a coarser mesh of k-points changes the gradient by 6%.", "By Löwdin's projections, Mo's d orbitals hold 5.13 electrons, and dxy + dx²−y² − (dxz + dyz)/2 − dz² is +0.03, with z along the axis of Vzz. These counts move charge from anions to cations, so they compare only between sites with like neighbours, and to about 0.03 electron. A positive imbalance makes Vzz more positive, but uneven p orbitals, which aren't counted, often outweigh it.", "The gradient at Pd1 and Pd2 is what is left of large parts that cancel. In our repeats of gradients over 0.3 × 10²¹ V/m² that passed our other checks, our DFT code's and VASP's sizes differed by over a quarter at 3 of 36 sites of Pd and 12 of 55 of Pt.", "At Pd1 and Pd2, a coarser mesh of k-points may change the gradient by up to a quarter, or by 0.04 × 10²¹ V/m² where it is small.", "Where the asymmetry is near 1, Vzz's sign and axis say little.", "The remaining notes are on the crystal's structure and ground state.", "Learned potentials relaxed some other structures of this formula and put them higher, and DFT didn't calculate them, so one may still be lower."]}, "run_times": {"this_property": ["Our DFT code, r²SCAN single point with electric field gradients, 2 runs (8 atoms): 17 s (1,584 k-points) and 24 s (3,380 k-points) on 16 vCPUs (Intel Xeon).", "Our DFT code, r²SCAN single point (8 atoms, 700 k-points): 42 s on 4 vCPUs (Intel Xeon).", "Together these used 14 vCPU-minutes."]}}